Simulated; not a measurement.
{"formula": "RbMgCl3", "space_group": "P6_3/mmc", "property": "lattice thermal conductivity", "of": {"temperature_K": 600}, "method": {"name": "the phonons' Boltzmann equation by relaxation times, with three-phonon and isotope scattering, and wave-like tunnelling between branches, on forces from r²SCAN+rVV10", "program": "The DFT code and phono3py 4.13, with our own scripts for the force constants", "known_error": "In our tests near 300 K, some in PBEsol, crystals that were too anharmonic for this method or had imaginary modes came out at 0.3 to 4 times the measured value."}, "notes": ["An element's sites are numbered in the order in which the structure lists them.", "Wavevectors q are in the reciprocal axes of the conventional cell.", "The remaining notes are on the crystal's structure and ground state.", "The gap of a halide in r²SCAN+rVV10 is typically 25 to 35% too narrow, by our tests."], "caution": "Some of these results are doubtful; see the notes after them.", "values": {"conductivity_W_per_m_K": null}, "structure": {"cell": {"a": 7.041, "c": 17.482}, "sites": [["Rb", "2b", 0, 0, 0.25], ["Rb", "4f", "1/3", "2/3", 0.0872], ["Mg", "2a", 0, 0, 0], ["Mg", "4f", "1/3", "2/3", 0.6608], ["Cl", "6h", 0.5063, 0.0126, 0.25], ["Cl", "12k", 0.166, 0.332, 0.5819]], "relaxed_in": "r²SCAN+rVV10", "starting_structure": "a measured one from the Crystallography Open Database"}, "ground_state": {"method": "r²SCAN+rVV10", "program": "dft", "energy_above_hull_meV_per_atom": 0, "magnetic_order": "none"}, "notes_on_the_results": {"notes": ["The conductivity isn't settled, since the fitted force constants give imaginary phonons, among them one of 4i cm⁻¹ at q = (0, 0, 1/6) (in the Brillouin zone of P6_3/mmc), moving the atoms mostly perpendicular to c, with 61% of its kinetic energy on Cl (47% on Cl2 and 14% on Cl1) and 30% on Rb (21% on Rb2), which may be the fit's error or a real instability.", "With the imaginary modes simply left out, phono3py gives 0.57 W/(m K) at 600 K, as a mean over directions, with principal values from 0.51 to 0.69. That is by relaxation times and tunnelling, and without four-phonon scattering. It may be far off, and counts as no value. In our test in DFT, five real crystals with modes of up to 110i cm⁻¹ came out at 0.3 to 1.9 times their measured conductivities.", "In its harmonic spectrum, by frozen waves, a mode at Γ or on the zone's boundary is too soft, beside the calculation's noise, to be sure of its frequency or that it's real."]}, "run_times": {"this_property": ["Drawing of randomly displaced supercells: 2 s on 4 vCPUs (AMD EPYC).", "r²SCAN+rVV10 single point, 48 runs: from 8 s (120 atoms, 1 k-point) to 32 s (150 atoms, 2 k-points) on 16 vCPUs (AMD EPYC), summing to 14 min.", "r²SCAN DFPT permittivity and Born charges with their ground state (30 atoms, 32 k-points, further k-points of its own for the field's response): 25 s on 16 vCPUs (AMD EPYC).", "phono3py, harmonic phonons, after a fit of force constants to given forces (30 atoms, 147 q-points): 96 s on 16 vCPUs (AMD EPYC).", "phono3py, phonon Boltzmann transport by relaxation times with three-phonon scattering, after a fit of force constants to given forces (30 atoms, 147 q-points): 2.0 min on 16 vCPUs (AMD EPYC).", "Together these used 4.8 vCPU-hours."]}}